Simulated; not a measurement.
{"subject": "Diffusion of one Pt adatom on bare GaN(10-10)", "series": ["Adatoms on bare GaN(10-10), in which the adatom changes", "Pt adatoms on bare faces of compounds and semiconductors, in which the substrate changes"], "substrate": "The cell has Ga₄₈N₄₈ and one adatom, in 10.85 × 10.35 Å at 118°, and is 24.6 Å high. The slab was cut from the bulk crystal, with 4 bilayers and a bare, relaxed back. The lowest 2 are held. Its lattice constants are r²SCAN+rVV10's. The clean slab was relaxed in each semilocal method, also from one random shake, which found nothing lower by over 0.02 eV.", "method": {"r²SCAN+rVV10": "Plane-wave PAW in the DFT code, with a cutoff of 570 eV (the middle of a smooth one), 2 × 2 k-points centred on Γ, Gaussian smearing of 0.01 eV extrapolated to zero, and a dipole correction. Spin is collinear, with a free moment. Each site and saddle is converged to 0.03 eV/Å on DFT's own forces, and each saddle's DFT curvature along its path is negative or nearly zero, unless a doubt says otherwise. Forces had an SCF tolerance of 1e-6 eV an atom, which is looser than the default. Each energy had the default, and the program's search for lower electronic states.", "rev-vdW-DF2": "Converged in the same way in the same cell, with a cutoff of 510 eV. Its points began at r²SCAN+rVV10's, and it had no search of its own for other sites or paths.", "PBEsol": "Converged in the same way in the same cell, with a cutoff of 510 eV. Its points began at r²SCAN+rVV10's, and it had no search of its own for other sites or paths.", "HSE06+D3(BJ)": "Single points on r²SCAN+rVV10's structures, at 510 eV, with the search for lower electronic states. D3 has its published weights, under which its coefficients can jump along a path, so the barriers are HSE06's without it. Only each route's highest saddle was repeated.", "search": "The learned potential PET-MAD-S v1.6.0, corrected to this case's 42 r²SCAN+rVV10 points, proposed the structures. From 18 unlike places it found 3 sites and traced 7 paths between sites. Exchange with the surface's atoms isn't covered. Every energy here is DFT's, but which sites a saddle joins, and the stability of each point in other directions, rest on that corrected potential. Routes that stop at a minimum beneath the surface weren't sought.", "left_out": "The energies have no zero-point or thermal part, and no spin–orbit coupling. The cell is neutral, and the surface has no defects but those named."}, "known_errors": ["Against 87 measured barriers on flat faces, mostly of metals, r²SCAN+rVV10's median error is 26% (0.08 eV), more often too high than too low, which misses our mark of 20%. Between cases that share an adatom or a substrate and differ by over 0.1 eV, it has the right order in 169 of 186 pairs, with a mean error of 47% of the mean difference. The measurements have errors too, and those of different laboratories sometimes differ severalfold. Only 9 of them aren't on metals (Ge(001), Si(001), TiO2(110), graphene), and there the median error is 31% (0.09 eV), or 26% in PBEsol.", "Against 26 measured adsorption energies of metal atoms, nearly all on metals, r²SCAN+rVV10's median error is 26% (0.53 eV; always guessing the measured median gives 15%), and it binds too strongly in 21. That misses our mark of 10%.", "A harder search from other starts, begun on another potential, was made for 19 random cases of this sort (4 slower ones, on the less symmetric faces above all, had not ended, and may do worse). It changed 1 of 18 barriers by over 0.03 eV (+0.12 eV), and 3 more had a value in only one of the searches. Rearranged structures are only met by chance, and it met one over 0.1 eV below the usual search's lowest in 4 of those cases. In one its lowest site was 0.1 eV (3%) lower.", "Thicker or wider slabs of this sort weren't tried with an adatom."], "meanings": "An adsorption energy is from the clean slab and the free atom, and is negative where the atom binds. A barrier for hopping is the highest saddle on the lowest route that was found from the adatom's lowest site to a copy of it, less that site's energy. A structure counts as rearranged, and not as a site, if an atom of the slab has left its place, or if the adatom lies over 2 Å below where it would touch the slab from above (by covalent radii).", "energies_eV": {"barrier for hopping, in the easiest direction": {"r²SCAN+rVV10": 0.868, "rev-vdW-DF2": 0.894, "PBEsol": 0.793, "HSE06": 0.923}, "barrier for hopping, in any other direction": {"r²SCAN+rVV10": 1.481, "rev-vdW-DF2": 1.386, "PBEsol": 1.442, "HSE06": 1.683}, "adsorption energy": {"r²SCAN+rVV10": -4.079, "rev-vdW-DF2": -4.038, "PBEsol": -4.233, "HSE06+D3(BJ)": -3.81}}, "agreement_between_methods": ["The barrier for hopping spans 0.130 eV among these 4 methods, or 15% of their mean size.", "The adsorption energy spans 0.423 eV among these 4 methods, or 10% of their mean size.", "They agree on the sign of each energy that more than one of them gives."], "rates_per_second": {"about": "At 25, 100, 250 and 400 °C, for crossing one copy of that saddle from the site that its barrier counts from, by transition-state theory with no tunnelling or recrossing. Every method takes r²SCAN+rVV10's prefactors, which treat the adatom alone, on a held slab, as a quantum harmonic oscillator. The prefactors haven't been checked against measurements, and an error of 0.1 eV in a barrier changes a rate 49-fold at 25 °C and 5.6-fold at 400 °C.", "hopping, in the easiest direction": {"prefactor": "3.0e12, 3.0e12, 2.9e12, 2.9e12 (from vibrations of 1.4, 3.2 and 4.8 THz at the site, and 2.0 and 3.7 THz across the saddle)", "r²SCAN+rVV10": "6.3e-3, 5.6e0, 1.3e4, 9.3e5", "rev-vdW-DF2": "2.3e-3, 2.5e0, 7.2e3, 5.9e5", "PBEsol": "1.2e-1, 5.8e1, 6.7e4, 3.4e6", "HSE06": "7.4e-4, 1.0e0, 3.8e3, 3.6e5", "fastest_over_slowest": "1.6e2, 57, 18, 9.4"}, "hopping, in any other direction": {"prefactor": "2.4e12, 2.4e12, 2.4e12, 2.4e12 (from vibrations of 1.4, 3.2 and 4.8 THz at the site, and 2.4 and 3.8 THz across the saddle)", "r²SCAN+rVV10": "2.2e-13, 2.4e-8, 1.3e-2, 1.9e1", "rev-vdW-DF2": "9.0e-12, 4.6e-7, 1.1e-1, 1.0e2", "PBEsol": "1.0e-12, 8.0e-8, 3.1e-2, 3.8e1", "HSE06": "8.6e-17, 4.4e-11, 1.5e-4, 6.0e-1", "fastest_over_slowest": "1.0e5, 1.0e4, 7.3e2, 1.7e2"}}, "routes_in_r²SCAN+rVV10": {"barrier for hopping, in the easiest direction": "The route runs along [1-210]. On the corrected potential the route has 3 moves, of 1.8, 3.2 and 1.8 Å, and advances by (-2.8, -1.5) Å.", "barrier for hopping, in any other direction": "The route runs across [1-210]. On the corrected potential the route has 3 moves, of 1.8, 3.1 and 1.8 Å, and advances by (-2.5, 4.5) Å."}, "sites_and_saddles_in_r²SCAN+rVV10": {"lowest site": {"nearest_neighbours_A": "1 N at 1.96, 1 Ga at 2.48", "height_over_the_clean_slab's_outermost_atom_A": 1.57, "most_displaced_atom_of_the_slab": "Ga, by 0.35 Å", "adatom's_Bader_charge_e": -0.15, "adatom's_Hirshfeld_moment_muB": 0.0, "highest_filled_and_lowest_empty_level_at_the_sampled_k_points_from_the_vacuum_eV": {"r²SCAN+rVV10": [-5.44, -3.86], "HSE06+D3(BJ)": [-5.75, -3.35]}, "atoms_around_the_adatom_A": "Pt 0.00 0.00 0.00; N 0.57 -1.05 -1.56; Ga -0.93 1.71 -1.53; Ga 1.74 0.28 -2.42; Ga -1.18 -1.31 -2.42; N 0.78 1.93 -2.51; N -2.04 0.40 -2.51; Ga 1.47 -2.70 -1.75; N 3.40 0.40 -1.57; N -2.19 -2.64 -1.57; N -1.82 3.36 -1.55"}, "saddle of the hop in the easiest direction": {"energy_over_the_lowest_site_eV": 0.868, "nearest_neighbours_A": "1 N at 2.26, 1 Ga at 2.46, 1 N at 2.46, 1 Ga at 2.55, 1 Ga at 2.89", "height_over_the_clean_slab's_outermost_atom_A": 1.56, "most_displaced_atom_of_the_slab": "Ga, by 0.20 Å", "adatom's_Bader_charge_e": -0.17, "adatom's_Hirshfeld_moment_muB": -0.06, "highest_filled_and_lowest_empty_level_at_the_sampled_k_points_from_the_vacuum_eV": {"r²SCAN+rVV10": [-5.18, -4.26], "HSE06+D3(BJ)": [-5.43, -3.77]}, "adatom's_rough_share_of_the_motion_along_the_path": 0.78, "atoms_around_the_adatom_A": "Pt 0.00 0.00 0.00; N -1.57 0.00 -1.62; Ga -0.68 -1.67 -1.67; N 1.10 1.49 -1.62; Ga 1.94 -0.18 -1.65; Ga -0.55 1.32 -2.51; N 1.02 -1.59 -2.56; Ga -3.34 -0.24 -2.32; N -1.48 3.01 -2.48"}, "saddle of the hop in another direction": {"energy_over_the_lowest_site_eV": 1.481, "nearest_neighbours_A": "1 Ga at 2.42, 1 Ga at 2.46", "height_over_the_clean_slab's_outermost_atom_A": 1.9, "most_displaced_atom_of_the_slab": "Ga, by 0.32 Å", "adatom's_Bader_charge_e": -0.4, "adatom's_Hirshfeld_moment_muB": 0.53, "highest_filled_and_lowest_empty_level_at_the_sampled_k_points_from_the_vacuum_eV": {"r²SCAN+rVV10": [-5.56, -4.9], "HSE06+D3(BJ)": [-5.77, -4.43]}, "adatom's_rough_share_of_the_motion_along_the_path": 0.98, "atoms_around_the_adatom_A": "Pt 0.00 0.00 0.00; Ga 1.15 0.95 -1.91; Ga -1.50 -0.40 -1.92; N 0.16 -0.34 -2.95; N -2.47 1.19 -1.96; N 0.34 2.66 -2.13; Ga 1.07 -2.02 -2.75; N 2.76 -1.81 -1.92; N -0.01 -3.33 -1.90; Ga -1.44 2.49 -2.78; N 2.91 1.19 -2.73; N -2.61 -1.80 -2.73"}, "other site 1": {"energy_over_the_lowest_site_eV": 0.173, "nearest_neighbours_A": "1 N at 1.97, 1 Ga at 2.36", "height_over_the_clean_slab's_outermost_atom_A": 1.81, "most_displaced_atom_of_the_slab": "Ga, by 0.26 Å", "adatom's_Bader_charge_e": -0.18, "adatom's_Hirshfeld_moment_muB": 0.0, "highest_filled_and_lowest_empty_level_at_the_sampled_k_points_from_the_vacuum_eV": {"r²SCAN+rVV10": [-5.33, -3.73]}, "atoms_around_the_adatom_A": "Pt 0.00 0.00 0.00; N -0.25 0.46 -1.90; Ga 0.69 -1.27 -1.86; Ga 0.89 1.79 -2.64; Ga -1.99 0.23 -2.64; N 2.55 1.98 -1.81; N -3.05 -1.06 -1.81; N -0.40 -2.60 -2.70; N 2.40 -1.09 -2.70; Ga -2.17 -2.63 -2.04; Ga 3.38 0.39 -2.04"}}, "clean_surface": {"band_edges_on_a_Γ_centred_2x2_mesh_from_the_vacuum_eV": {"r²SCAN+rVV10": [-5.87, -3.9], "HSE06+D3(BJ)": [-6.27, -3.46]}, "the_same_at_the_k_points_of_the_adatom's_runs,_which_can_miss_the_edges": {"r²SCAN+rVV10": [-5.87, -3.91], "HSE06+D3(BJ)": [-6.27, -3.46]}}, "free_atom": {"moment_muB": {"r²SCAN+rVV10": 2.0, "rev-vdW-DF2": 2.0, "PBEsol": 2.0, "HSE06+D3(BJ)": 2.0}, "has_fractional_occupations_in": ["rev-vdW-DF2", "PBEsol"]}, "run_times": ["r²SCAN+rVV10 relaxation of a clean slab (96 atoms): 100 s on 16 vCPUs (AMD EPYC).", "search for sites and paths on the learned potential PET-MAD-S v1.6.0 (97 atoms): 259 s on 8 vCPUs (AMD EPYC).", "r²SCAN+rVV10 single points that steer the search in the DFT code, 9 runs (97 atoms): 111 to 621 s each on 16 vCPUs (AMD EPYC, AMD EPYC 9755, Intel Xeon).", "search for sites and paths on the learned potential PET-MAD-S v1.6.0, corrected to the DFT points so far, 3 runs (97 atoms): 281 to 414 s each on 8 vCPUs (AMD EPYC, Intel Xeon).", "r²SCAN+rVV10 points that settle a minimum, and its search for lower states, in the DFT code, 2 runs (97 atoms): 319 to 495 s each on 16 vCPUs (AMD EPYC, Intel Xeon 6975P-C).", "r²SCAN+rVV10 points that settle a saddle, and its search for lower states, in the DFT code, 2 runs (97 atoms): 825 to 1,347 s each on 16 vCPUs (AMD EPYC, Intel Xeon 6975P-C).", "r²SCAN+rVV10 single point of a clean slab, with the search for lower states, in the DFT code (96 atoms): 83 s on 16 vCPUs (AMD EPYC).", "r²SCAN+rVV10 states of a free atom in the DFT code (1 atoms): 323 s on 8 vCPUs (AMD EPYC).", "r²SCAN+rVV10 single point of a clean slab, for its band edges, in the DFT code (96 atoms): 11 s on one H200.", "r²SCAN+rVV10 single points for the adatom's vibrations in the DFT code, 3 runs (97 atoms): 141 to 772 s each on 16 vCPUs (AMD EPYC, Intel Xeon).", "rev-vdW-DF2 relaxation of a clean slab, 2 runs (96 atoms): 28 to 140 s each on 16 vCPUs (AMD EPYC).", "rev-vdW-DF2 single point of a clean slab, with the search for lower states, in the DFT code (96 atoms): 91 s on 16 vCPUs (AMD EPYC).", "rev-vdW-DF2 states of a free atom in the DFT code (1 atoms): 52 s on 8 vCPUs (AMD EPYC).", "rev-vdW-DF2 points that settle a minimum, and its search for lower states, in the DFT code, 2 runs (97 atoms): 124 to 215 s each on 16 vCPUs (AMD EPYC, Intel Xeon 6975P-C).", "rev-vdW-DF2 points that settle a saddle, and its search for lower states, in the DFT code, 2 runs (97 atoms): 1,040 to 1,449 s each on 16 vCPUs (Intel Xeon).", "PBEsol relaxation of a clean slab, 2 runs (96 atoms): 22 to 100 s each on 16 vCPUs (AMD EPYC).", "PBEsol single point of a clean slab, with the search for lower states, in the DFT code (96 atoms): 62 s on 16 vCPUs (AMD EPYC).", "PBEsol states of a free atom in the DFT code (1 atoms): 22 s on 8 vCPUs (AMD EPYC).", "PBEsol points that settle a minimum, and its search for lower states, in the DFT code, 2 runs (97 atoms): 124 to 237 s each on 16 vCPUs (Intel Xeon).", "PBEsol points that settle a saddle, and its search for lower states, in the DFT code, 2 runs (97 atoms): 761 to 835 s each on 16 vCPUs (AMD EPYC 9755, Intel Xeon Platinum 8488C).", "HSE06+D3(BJ) single point of a clean slab, with the search for lower states, in the DFT code (96 atoms): 38 s on one H200.", "HSE06+D3(BJ) states of a free atom in the DFT code (1 atoms): 70 s on 8 vCPUs (AMD EPYC).", "HSE06+D3(BJ) single point of a clean slab, for its band edges, in the DFT code (96 atoms): 11 s on one H200.", "HSE06+D3(BJ) single points, with the search for lower states, in the DFT code (97 atoms): 6,325 s on 32 vCPUs (Intel Xeon)."]}